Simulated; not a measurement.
{"material": "amorphous Pr₀.₈B₀.₂O₁.₅ on monolayer WS₂", "family": "amorphous insulators on monolayer channels", "design": {"channel": "WS2", "host": "Pr", "guest": "B", "share": 0.2, "nitrogen": 0}, "what": "one periodic stack of amorphous Pr₀.₈B₀.₂O₁.₅ and monolayer WS₂, with two interfaces", "formula": "Pr35W12B9H8O70S24", "method": "A stack is periodic, with one perfect trigonal prismatic sheet of 12 formula units between the two faces of a film of the insulator. The film was melted and quenched alone by the learned potential PET-MAD, with every mass set to 25 u, and four hydrogens on each face, which extra anions balance (two H₂O in an oxide). Restraints kept it within 21 Å, the anions apart, and each hydrogen on an anion near its face. That potential, with D3's dispersion, laid the sheet on the film and set the stack's height. Then r²SCAN+rVV10 relaxed its atoms for up to about eight steps at Γ, and r²SCAN at one other k-point lined up the sheet and the film's middle by the potentials at their atoms. The insulator's edges are medians over 6 cells of the glass alone, which PET-MAD quenched and r²SCAN relaxed. They are from PBE0 with 1/ε∞ of exact exchange, in one snapshot of PET-MAD's zero-point and 300 K vibrations. The sheet is cut from the 2H crystal, as r²SCAN+rVV10 relaxes that. Its edges are the free sheet's in HSE06, each moved as spin–orbit coupling moves r²SCAN's. The code is our DFT code, but for the crystal, the spin–orbit shifts and the glass's ε∞, which are VASP's.", "check_against_measurements": {"summary": "This method failed its check, against 20 barriers for holes by photoemission on MoS₂ and WS₂ of one or more layers. A change of insulator was 1.31 eV off (root mean square), where 0.5 was allowed and predicting no change gives 1.28. The values were 1.0 eV off, and the worst, one each of TiO₂ and ZnO, 2.5 eV. Three changes of channel on silica were 0.95 eV off, against 0.57. Six conduction edges by internal photoemission were from 0.4 eV too low to 1.4 eV too high. These figures are from before hydrogen was tethered to the anions in the melt. The channel's gap, which the barrier for electrons subtracts, is unchecked, as are the density, the permittivity and the bonds.", "properties": {}}, "known_limit": "Where our DFT code holds a lanthanide's 4f shell in the core, it uses pslibrary's PAW files with an added f projector. That projector was set by agreement with VASP, so a repeat in VASP isn't wholly independent.", "caveats": ["The barriers rest on the dipoles of the film's faces, which the potential and the assumed amount of hydrogen set, and the standard errors leave that out. The potential feels no long-range field, and nothing keeps a film unpolarised. So a stack's barriers are for the film's middle, between faces whose own can differ by 2 eV. An insulator that is grown on a sheet may meet it quite differently, and its screening of the sheet's gap isn't included.", "A stack has a gap if r²SCAN gives it over 0.3 eV at its one k-point. The others are averaged in, and the mean is unsound if they are the majority.", "The learned potential treated Pr as La. DFT has Pr with its 4f shell in the core, so the edges leave out any 4f levels.", "By our own rule, a cell is partly crystallised if its cations' strongest Bragg peak is over half a perfect crystal's. Glassy ones have 0.15 to 0.4 of it, and some lie between.", "The hybrid's gaps of these glasses can miss those of real films by about 2 eV either way. Silica's is 9.9 eV against a measured 8.9 (Afanas'ev and Stesmans, 2000).", "The quick quench leaves defects in some films, such as molecules of water, or silicon with under four anions."], "this_stack": {"electron_barrier_ev": 3.407, "hole_barrier_ev": -0.031, "r2scan_gap_at_one_k_point_ev": 1.258}, "mean_of_all_stacks": {"electron_barrier_ev": 3.317, "hole_barrier_ev": 0.06, "percent_with_a_gap": 100.0}, "partly_crystallised": false, "strongest_bragg_peak_of_the_cations": 0.252, "closest_pair_across_without_hydrogen": {"atoms": "S–O", "angstrom": 2.92}, "hydrogens_on_no_anion": 0, "oxygens_with_two_or_more_hydrogens": 0, "quench_ps": 15.0, "structure_from_learned_potential": {"lattice_angstrom": [[10.97, 0.0, 0.0], [-5.485, 9.5, 0.0], [0.0, 0.0, 24.81]], "sites_fractional": [["W", 0.1573, 0.657, 0.058], ["S", 0.8233, 0.3236, 0.9948], ["S", 0.8256, 0.3244, 0.1205], ["W", 0.3235, 0.9914, 0.0591], ["S", 0.991, 0.6577, 0.9955], ["S", 0.9918, 0.6568, 0.1217], ["W", 0.1573, 0.1579, 0.0579], ["S", 0.8253, 0.8249, 0.9948], ["S", 0.8225, 0.8236, 0.1217], ["W", 0.3243, 0.4893, 0.0558], ["S", 0.9907, 0.1572, 0.9945], ["S", 0.991, 0.1588, 0.1209], ["W", 0.4919, 0.8258, 0.0571], ["S", 0.1565, 0.49, 0.9941], ["S", 0.1603, 0.4906, 0.119], ["W", 0.4911, 0.3242, 0.0574], ["S", 0.1559, 0.9894, 0.9967], ["S", 0.1573, 0.9921, 0.1218], ["W", 0.6589, 0.6577, 0.0568], ["S", 0.3242, 0.3218, 0.9934], ["S", 0.325, 0.3258, 0.1201], ["W", 0.8244, 0.9908, 0.0579], ["S", 0.491, 0.6572, 0.9936], ["S", 0.4905, 0.658, 0.1169], ["W", 0.6576, 0.1575, 0.058], ["S", 0.3241, 0.8264, 0.9963], ["S", 0.3248, 0.8236, 0.1211], ["W", 0.8247, 0.4908, 0.0581], ["S", 0.49, 0.1556, 0.995], ["S", 0.491, 0.1583, 0.1207], ["W", 0.9901, 0.8235, 0.0591], ["S", 0.6587, 0.4905, 0.9942], ["S", 0.6574, 0.4917, 0.1205], ["W", 0.9907, 0.3235, 0.0572], ["S", 0.6584, 0.9923, 0.9946], ["S", 0.657, 0.9906, 0.1207], ["Pr", 0.988, 0.0055, 0.7298], ["O", 0.564, 0.6557, 0.5227], ["O", 0.2192, 0.7602, 0.5858], ["O", 0.7169, 0.9517, 0.7087], ["O", 0.9564, 0.2536, 0.4226], ["Pr", 0.4086, 0.2841, 0.3758], ["B", 0.7424, 0.9632, 0.3937], ["Pr", 0.6614, 0.3529, 0.5873], ["O", 0.8063, 0.8052, 0.6815], ["O", 0.4544, 0.6305, 0.4056], ["Pr", 0.1232, 0.7868, 0.8155], ["O", 0.1891, 0.0038, 0.7712], ["Pr", 0.7547, 0.3559, 0.4226], ["O", 0.4251, 0.2505, 0.5482], ["O", 0.3579, 0.1075, 0.3024], ["B", 0.2756, 0.8788, 0.6195], ["O", 0.3483, 0.8285, 0.8021], ["Pr", 0.9667, 0.2534, 0.8243], ["O", 0.5414, 0.9242, 0.554], ["O", 0.2286, 0.6833, 0.8852], ["Pr", 0.6142, 0.5365, 0.7092], ["O", 0.3281, 0.4398, 0.6097], ["Pr", 0.3764, 0.1197, 0.7013], ["O", 0.6798, 0.9536, 0.2636], ["O", 0.8678, 0.058, 0.3636], ["Pr", 0.728, 0.4626, 0.8468], ["O", 0.6157, 0.9407, 0.3784], ["O", 0.3431, 0.0132, 0.6008], ["O", 0.0185, 0.8348, 0.5911], ["Pr", 0.3617, 0.5619, 0.8429], ["O", 0.8677, 0.7373, 0.4934], ["O", 0.7526, 0.5747, 0.6223], ["O", 0.9359, 0.4404, 0.8692], ["O", 0.2369, 0.3108, 0.4245], ["Pr", 0.7556, 0.197, 0.6973], ["Pr", 0.1604, 0.6795, 0.2655], ["B", 0.8852, 0.1946, 0.3763], ["O", 0.3878, 0.3288, 0.7435], ["Pr", 0.5019, 0.7196, 0.3154], ["O", 0.1513, 0.9123, 0.2663], ["O", 0.5476, 0.7773, 0.8785], ["O", 0.9204, 0.0136, 0.8152], ["O", 0.5094, 0.4506, 0.8562], ["O", 0.7666, 0.6145, 0.7769], ["Pr", 0.9358, 0.9045, 0.2981], ["O", 0.0643, 0.4398, 0.234], ["O", 0.1891, 0.998, 0.4876], ["O", 0.1673, 0.1371, 0.2704], ["O", 0.6328, 0.3433, 0.3393], ["O", 0.9855, 0.2217, 0.7285], ["O", 0.7599, 0.2922, 0.7876], ["O", 0.3744, 0.8491, 0.3061], ["Pr", 0.5889, 0.1065, 0.3047], ["O", 0.6893, 0.1349, 0.6054], ["B", 0.673, 0.0201, 0.5757], ["Pr", 0.3686, 0.6533, 0.5911], ["O", 0.7, 0.2413, 0.5045], ["O", 0.9278, 0.6467, 0.2971], ["O", 0.2821, 0.5684, 0.5033], ["O", 0.9884, 0.4898, 0.4759], ["Pr", 0.1812, 0.5, 0.4139], ["Pr", 0.2641, 0.9124, 0.3752], ["O", 0.5803, 0.7503, 0.6514], ["O", 0.0978, 0.2137, 0.5261], ["O", 0.5255, 0.6714, 0.7677], ["Pr", 0.7262, 0.7971, 0.8284], ["O", 0.7908, 0.0091, 0.5662], ["Pr", 0.4994, 0.7981, 0.4673], ["Pr", 0.3779, 0.413, 0.507], ["Pr", 0.6629, 0.4927, 0.2744], ["O", 0.1686, 0.1346, 0.6678], ["Pr", 0.2233, 0.3636, 0.6951], ["B", 0.6594, 0.1791, 0.8172], ["O", 0.441, 0.4306, 0.3079], ["O", 0.1776, 0.4955, 0.7725], ["O", 0.2992, 0.8205, 0.4553], ["O", 0.2614, 0.9811, 0.881], ["Pr", 0.704, 0.6582, 0.4259], ["Pr", 0.467, 0.9336, 0.8796], ["O", 0.6068, 0.3151, 0.6766], ["O", 0.6868, 0.0747, 0.8322], ["O", 0.2143, 0.5858, 0.6837], ["O", 0.0653, 0.9491, 0.3725], ["Pr", 0.3296, 0.219, 0.8364], ["Pr", 0.4498, 0.8224, 0.7248], ["Pr", 0.7777, 0.7736, 0.5736], ["O", 0.4702, 0.1094, 0.4088], ["Pr", 0.042, 0.0767, 0.4452], ["Pr", 0.1688, 0.0836, 0.5776], ["O", 0.5706, 0.421, 0.4464], ["Pr", 0.4415, 0.0698, 0.5038], ["Pr", 0.9339, 0.297, 0.5358], ["Pr", 0.2543, 0.3853, 0.2522], ["O", 0.8188, 0.2459, 0.3476], ["O", 0.9189, 0.4336, 0.6056], ["O", 0.4966, 0.5901, 0.2307], ["O", 0.7653, 0.9105, 0.4395], ["O", 0.1923, 0.3152, 0.851], ["O", 0.536, 0.0552, 0.7253], ["O", 0.652, 0.2829, 0.235], ["B", 0.7016, 0.8387, 0.6804], ["Pr", 0.0716, 0.7316, 0.503], ["B", 0.9593, 0.6317, 0.35], ["O", 0.0939, 0.6539, 0.3597], ["O", 0.8679, 0.5967, 0.3914], ["O", 0.0542, 0.6136, 0.7418], ["B", 0.2307, 0.0553, 0.2766], ["O", 0.7224, 0.7231, 0.3291], ["Pr", 0.0005, 0.648, 0.6482], ["O", 0.8907, 0.7188, 0.8727], ["O", 0.253, 0.5449, 0.3108], ["O", 0.2585, 0.8575, 0.6741], ["B", 0.1467, 0.5657, 0.734], ["O", 0.5481, 0.188, 0.8394], ["H", 0.5199, 0.6427, 0.1975], ["H", 0.6515, 0.2615, 0.1974], ["H", 0.6759, 0.9525, 0.2247], ["H", 0.9857, 0.3925, 0.2097], ["H", 0.2185, 0.9679, 0.9161], ["H", 0.9122, 0.7421, 0.9103], ["H", 0.0162, 0.5045, 0.8904], ["H", 0.1952, 0.6559, 0.9214]]}, "structure_after_r2scan": {"lattice_angstrom": [[10.97, 0.0, 0.0], [-5.485, 9.5, 0.0], [0.0, 0.0, 24.81]], "sites_fractional": [["W", 0.1908, 0.6478, 0.0537], ["S", 0.8559, 0.314, 0.9904], ["S", 0.8578, 0.3148, 0.1174], ["W", 0.3567, 0.9817, 0.0552], ["S", 0.0226, 0.6483, 0.9914], ["S", 0.0244, 0.6471, 0.1177], ["W", 0.1903, 0.1493, 0.0544], ["S", 0.859, 0.817, 0.9906], ["S", 0.8548, 0.8141, 0.1173], ["W", 0.3583, 0.4817, 0.0517], ["S", 0.024, 0.1485, 0.9904], ["S", 0.0235, 0.1495, 0.1174], ["W", 0.5249, 0.8151, 0.053], ["S", 0.1896, 0.4813, 0.9892], ["S", 0.1938, 0.4812, 0.1155], ["W", 0.5237, 0.3151, 0.0533], ["S", 0.1888, 0.9808, 0.993], ["S", 0.1899, 0.9825, 0.1185], ["W", 0.6911, 0.6481, 0.0524], ["S", 0.3566, 0.3127, 0.9894], ["S", 0.3582, 0.3175, 0.1167], ["W", 0.8572, 0.9824, 0.0539], ["S", 0.5253, 0.6495, 0.9885], ["S", 0.5251, 0.6478, 0.1143], ["W", 0.6908, 0.1484, 0.0543], ["S", 0.3581, 0.8174, 0.9914], ["S", 0.3579, 0.8134, 0.1174], ["W", 0.8569, 0.4805, 0.054], ["S", 0.5229, 0.1466, 0.9908], ["S", 0.5238, 0.1493, 0.1172], ["W", 0.0231, 0.8146, 0.0552], ["S", 0.6913, 0.4804, 0.9896], ["S", 0.69, 0.4822, 0.1166], ["W", 0.0237, 0.3152, 0.0533], ["S", 0.6913, 0.983, 0.9902], ["S", 0.6898, 0.9807, 0.1171], ["Pr", 0.9785, 0.0071, 0.7263], ["O", 0.5664, 0.6583, 0.5213], ["O", 0.1924, 0.7431, 0.5891], ["O", 0.7048, 0.9604, 0.7032], ["O", 0.9456, 0.2571, 0.426], ["Pr", 0.4018, 0.2963, 0.3807], ["B", 0.7267, 0.9644, 0.3958], ["Pr", 0.6489, 0.3538, 0.5877], ["O", 0.8007, 0.8186, 0.6758], ["O", 0.4465, 0.6232, 0.4087], ["Pr", 0.1273, 0.8034, 0.8084], ["O", 0.1903, 0.0163, 0.7669], ["Pr", 0.742, 0.3557, 0.4279], ["O", 0.413, 0.2464, 0.5536], ["O", 0.3346, 0.1102, 0.3115], ["B", 0.2545, 0.8677, 0.6201], ["O", 0.3427, 0.8116, 0.8002], ["Pr", 0.9646, 0.2484, 0.8208], ["O", 0.5179, 0.9113, 0.555], ["O", 0.2159, 0.6839, 0.8829], ["Pr", 0.6054, 0.5456, 0.7029], ["O", 0.326, 0.4415, 0.6102], ["Pr", 0.3718, 0.1239, 0.6949], ["O", 0.6596, 0.9508, 0.2695], ["O", 0.854, 0.0598, 0.3669], ["Pr", 0.7418, 0.4699, 0.8347], ["O", 0.5988, 0.9363, 0.3794], ["O", 0.3204, 0.9978, 0.5978], ["O", 0.0116, 0.8346, 0.5913], ["Pr", 0.3543, 0.5703, 0.8365], ["O", 0.8821, 0.7907, 0.4907], ["O", 0.7472, 0.5815, 0.6187], ["O", 0.9261, 0.4253, 0.8743], ["O", 0.2281, 0.3123, 0.4308], ["Pr", 0.7484, 0.2026, 0.6943], ["Pr", 0.1494, 0.6874, 0.2777], ["B", 0.8718, 0.1967, 0.3803], ["O", 0.3859, 0.3385, 0.7404], ["Pr", 0.4856, 0.7161, 0.3204], ["O", 0.1348, 0.9168, 0.2689], ["O", 0.5411, 0.7755, 0.8799], ["O", 0.9048, 0.0028, 0.8129], ["O", 0.5305, 0.475, 0.8503], ["O", 0.7757, 0.6281, 0.7671], ["Pr", 0.9196, 0.9056, 0.3041], ["O", 0.0837, 0.4809, 0.2225], ["O", 0.19, 0.007, 0.4831], ["O", 0.1479, 0.141, 0.2743], ["O", 0.6231, 0.3477, 0.3448], ["O", 0.977, 0.2197, 0.7263], ["O", 0.7666, 0.2937, 0.7841], ["O", 0.3598, 0.8529, 0.3144], ["Pr", 0.5663, 0.1036, 0.3141], ["O", 0.6354, 0.1191, 0.609], ["B", 0.6422, 0.0151, 0.5799], ["Pr", 0.3561, 0.6558, 0.5933], ["O", 0.6877, 0.2356, 0.5089], ["O", 0.9162, 0.6491, 0.3041], ["O", 0.2798, 0.5733, 0.5069], ["O", 0.9725, 0.4924, 0.4843], ["Pr", 0.1671, 0.4968, 0.4219], ["Pr", 0.2484, 0.9218, 0.3848], ["O", 0.5695, 0.7514, 0.6495], ["O", 0.0679, 0.1989, 0.5303], ["O", 0.5227, 0.679, 0.7649], ["Pr", 0.7172, 0.78, 0.8268], ["O", 0.7675, 0.0168, 0.5735], ["Pr", 0.4876, 0.7959, 0.4686], ["Pr", 0.3765, 0.4184, 0.5105], ["Pr", 0.6587, 0.4959, 0.2823], ["O", 0.1612, 0.1378, 0.6658], ["Pr", 0.2148, 0.3631, 0.6938], ["B", 0.667, 0.1896, 0.8176], ["O", 0.4342, 0.4419, 0.3082], ["O", 0.1632, 0.4885, 0.7716], ["O", 0.2916, 0.8246, 0.4613], ["O", 0.2741, 0.997, 0.8746], ["Pr", 0.6947, 0.665, 0.431], ["Pr", 0.4666, 0.9366, 0.8718], ["O", 0.6006, 0.3239, 0.6775], ["O", 0.6936, 0.088, 0.837], ["O", 0.2154, 0.591, 0.6846], ["O", 0.0446, 0.9426, 0.3771], ["Pr", 0.345, 0.2367, 0.8286], ["Pr", 0.4481, 0.8332, 0.7201], ["Pr", 0.7738, 0.7868, 0.5733], ["O", 0.4706, 0.117, 0.4102], ["Pr", 0.0193, 0.066, 0.4497], ["Pr", 0.1626, 0.0846, 0.5771], ["O", 0.5649, 0.4227, 0.4529], ["Pr", 0.4338, 0.0683, 0.5073], ["Pr", 0.9156, 0.2899, 0.5404], ["Pr", 0.2326, 0.3896, 0.2621], ["O", 0.8017, 0.2457, 0.3523], ["O", 0.8938, 0.4066, 0.6179], ["O", 0.4381, 0.5997, 0.2304], ["O", 0.7477, 0.9144, 0.4426], ["O", 0.1979, 0.3203, 0.8498], ["O", 0.5257, 0.0634, 0.7319], ["O", 0.6372, 0.2828, 0.2399], ["B", 0.6926, 0.8475, 0.6761], ["Pr", 0.0641, 0.7423, 0.5054], ["B", 0.9455, 0.6376, 0.3582], ["O", 0.0813, 0.667, 0.37], ["O", 0.849, 0.5942, 0.3979], ["O", 0.0499, 0.6167, 0.7413], ["B", 0.2109, 0.0586, 0.2825], ["O", 0.7051, 0.7194, 0.3326], ["Pr", 0.9827, 0.6393, 0.6493], ["O", 0.9043, 0.716, 0.8661], ["O", 0.2233, 0.5368, 0.3235], ["O", 0.2521, 0.8572, 0.6752], ["B", 0.1418, 0.567, 0.7335], ["O", 0.5612, 0.2081, 0.8397], ["H", 0.4593, 0.656, 0.1985], ["H", 0.6433, 0.2584, 0.2032], ["H", 0.6548, 0.9483, 0.2307], ["H", 0.9858, 0.4206, 0.2139], ["H", 0.2181, 0.9775, 0.9068], ["H", 0.9286, 0.7312, 0.9038], ["H", 0.0188, 0.5085, 0.8768], ["H", 0.1748, 0.6527, 0.918]]}, "definitions": "The barrier for holes is the channel's valence edge less the insulator's, and that for electrons is the insulator's conduction edge less the channel's. By our own rule, the glass's valence edge passes over one filled level for every 20 anions, which in oxides usually puts it 0.2 to 0.7 eV under the highest, and with nitrogen can put it further. Its conduction edge passes over up to as many empty levels that are spread over fewer than ten atoms.", "run_times": ["r²SCAN and HSE06 on the channel in our DFT code, 2 runs (3 to 12 atoms): 22 to 28 s each on 16 vCPUs (AMD EPYC, Intel Xeon).", "melt, quench and vibrations of the glass with PET-MAD, 6 runs (100 atoms): 1,497 to 2,666 s each on 4 vCPUs (AMD EPYC).", "r²SCAN relaxation of the glass in our DFT code, 6 runs (100 atoms): 175 to 558 s each on 16 vCPUs (AMD EPYC).", "levels of the glass in our DFT code, once with HSE06 and twice with dielectric-dependent PBE0, 6 runs (100 atoms): 219 to 493 s each on 16 vCPUs (AMD EPYC, Intel Xeon).", "melt and quench of the film with PET-MAD, 16 runs (122 atoms): 858 to 2,752 s each on 4 vCPUs (AMD EPYC, Intel Xeon).", "relaxation of the sheet on the film with PET-MAD and D3, 16 runs (158 atoms): 400 to 830 s each on 4 vCPUs (AMD EPYC).", "r²SCAN+rVV10 relaxation of the stack in our DFT code, 16 runs (158 atoms): 98 to 205 s each on 16 vCPUs (AMD EPYC, Intel Xeon)."]}